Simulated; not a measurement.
{"formula": "V2Au", "space_group": "C2/m", "property": "electric field gradients and quadrupole couplings", "method": {"name": "r²SCAN", "program": "dft", "known_error": "These runs use the DFT code's usual PAW data, as the ground state did."}, "notes": ["The gradients are for atoms at rest. Vzz is the tensor's principal value of largest size. A coupling is the size of eQVzz/h, for the isotope's tabulated quadrupole moment Q (Stone, IAEA, INDC(NDS)-0833, 2021). A site's number counts its element's sites in the structure's order.", "Spin–orbit coupling is left out, which can move the gradients at and beside Au. In our tests it moved some heavy elements' by next to nothing, and Bi's in Bi₂Se₃ by over half.", "The gradients are those of the magnetic state, whose order, uneven filling of the orbitals or slight distortion can give a site a gradient or an asymmetry that the structure's symmetry forbids. Where it makes a site's atoms differ, the largest is given. An NQR line leaves out the hyperfine field of that order, which would split it.", "The remaining notes are on the crystal's structure and ground state.", "r²SCAN can give a metal moments that are too large, or that the real one lacks, and can choose the wrong order."], "caution": "Some of these results are doubtful; see the notes after them.", "values": {"sites": {"V1": {"Vzz_1e21_V_per_m2": 1.59, "asymmetry": 0.25, "isotope": "51V", "quadrupole_coupling_size_MHz": 2.0, "highest_NQR_line_MHz": 0.426}, "V2": {"Vzz_1e21_V_per_m2": 3.95, "asymmetry": 0.16, "isotope": "51V", "quadrupole_coupling_size_MHz": 4.96, "highest_NQR_line_MHz": 1.06}, "Au": {"Vzz_1e21_V_per_m2": 17.5, "asymmetry": 0.53, "Vzz_axis": "along b", "isotope": "197Au", "quadrupole_coupling_size_MHz": 231, "highest_NQR_line_MHz": 121}}}, "structure": {"cell": {"a": 9.336, "b": 3.226, "c": 6.228, "beta": 108.3}, "sites": [["V", "4i", 0.0116, 0, 0.225], ["V", "4i", 0.3384, 0, 0.9353], ["Au", "4i", 0.3378, 0, 0.3985]], "relaxed_in": "r²SCAN", "starting_structure": "a calculated one from the Alexandria database"}, "ground_state": {"method": "r²SCAN", "program": "dft", "energy_above_hull_meV_per_atom": 71, "magnetic_order": "antiferromagnetic"}, "notes_on_the_results": {"notes": ["By Löwdin's projections in the DFT code, Au's d orbitals hold 9.59 electrons, and dxy + dx²−y² − (dxz + dyz)/2 − dz² is −0.04, with z along the axis of Vzz. These counts move charge from anions to cations, so they compare only between sites with like neighbours, and to about 0.03 electron. A positive imbalance makes Vzz more positive, but uneven p orbitals, which aren't counted, often outweigh it.", "The gradient at Au is less sure than the known error says. Those of linear gold(I) were 11 to 38% too small, and those of square-planar gold(III) up to 1.9 mm/s off, most of all where the measured one is near zero.", "At V1 and V2, a coarser mesh of k-points may change the gradient by up to a quarter, or by 0.04 × 10²¹ V/m² where it is small.", "The remaining notes are on the crystal's structure and ground state.", "In its magnetic order, a distortion strains the crystal by up to 0.4%, which is averaged out in the structure that is given."]}, "run_times": {"this_property": ["r²SCAN single point with electric field gradients (12 atoms, 1,170 k-points, spin-polarised): 4.5 min on 16 vCPUs (Intel Xeon).", "r²SCAN single point with electric field gradients on a coarser k-mesh as a check (12 atoms, 560 k-points, spin-polarised): 2.9 min on 16 vCPUs (Intel Xeon).", "r²SCAN single point (12 atoms, 576 k-points, spin-polarised): 65 s on 16 vCPUs (AMD EPYC).", "Together these used 2.2 vCPU-hours."]}}